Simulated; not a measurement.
{"property": "binding of a point defect to a dislocation", "host": "GaAs", "host_structure": "zinc-blende", "dislocation": "30° Shockley partial", "burgers_vector": "1/6⟨112⟩, 2.31 Å long", "line": "⟨110⟩", "glide_plane": "{111}", "core": "As core", "form": "glide set, with its core atoms paired along the line", "defect": "P in place of Ga", "series": ["Substitutes for Ga, and its vacancy, at the 30° Shockley partial (As core) in GaAs, by defect", "P in place of Ga at the dislocations of GaAs, by dislocation"], "definition": "The defect's energy in the perfect crystal less that at its best place found at the core, each over the same cell without it, so that a positive value means attraction. The defect is defined by the atoms added and removed, and may take any shape. The main value has the Fermi level at the middle of each method's own gap, and on each side the charge that HSE06 makes stable there, among those found. The cores' own bands keep their filling. The guest has left its site and is bonded to Ga, as when it changes places with a neighbour, both at the core and in the perfect crystal. No start had the guest and that neighbour far apart, which may be lower still.", "cell": "A periodic cell of 576 atoms, 16.0 Å long along the line, has two straight dislocations of opposite sign, joined by a ribbon of intrinsic stacking fault. Each lies 19 Å from the nearest other, and the cell was strained to cancel its mean stress, except along the line. The two cores are chemically unlike, and can carry opposite charges, which shifts each one's electrostatic potential. One dislocation takes the defect.", "method": "Plane-wave PAW DFT in our DFT code, at 0 K, with no vibrations or spin–orbit coupling. Every run has a cutoff of 330 eV (the middle of its fade, and below the program's default for many elements), with our DFT code's larger frozen core for As, and Gaussian smearing of 0.01 eV. r²SCAN relaxed the structures, at its own lattice. The values in HSE06 and a dielectric-dependent r²SCAN hybrid (8.6% exact exchange, which is 1/ε∞ in r²SCAN) are single points on those. Each supercell's energy follows our DFT code's search for lower electronic states, magnetic ones included. The reference is a perfect supercell of 576 atoms with the same length along the line. Forces are under 0.02 eV/Å, at the k-point (¼, ¼, ¼). Charged cells have Kumagai and Oba's correction, with r²SCAN's static permittivity (a mean of 13.7), and the two cells are aligned by the potential at the atoms farthest from the cores. A charge counts only where our own test finds its carriers bound to the defect, and not spread through the cell or along a core. A carrier that only a hybrid's own relaxation would trap is missed.", "search": "At the core the learned potential PET-MAD made 67 relaxations, from unlike sites and from random leaps. At each charge of the main search another learned potential relaxed 47 starts. DFT relaxed 58 structures: the lowest of those and some sites picked for their strain or bonding, and at other charges its own lowest and some with a bond opened, and some in which the guest had changed places with a neighbour, on selected bonds only. The perfect crystal was searched likewise, with 18 in DFT, some from such a change of places.", "known_errors": "This kind of calculation missed its small check against measurements. In Si, r²SCAN binds neutral O 44% and neutral B 90% more strongly than measured, and neutral Au 53% more weakly, though measurements average over sites. A weaker check of sites, mostly against images of nitride alloys, passed with 9 of 10: in eight cases in GaN, AlN and diamond (four from one experiment) r²SCAN puts the solute on the observed side of the core, as its size alone would, and in GaN it picks the dislocation that gathers more Al, but not the one that gathers more Mg. Binding energies in other hosts, and the charge levels, are unchecked. In 15 repeats, a cell with 1.8 times the atoms changed r²SCAN's binding by 0.025 eV (3%) on average, and by up to 0.08 eV (20%) for a charged dopant in GaAs. In 5, a longer line changed it by 0.016 eV (1%) on average. In 29 random cases, two searches from different seeds, one twice as wide and neither with exchanges of atoms, gave main values within 0.05 eV in 25. For a vacancy and an interstitial in SiC they differed by 0.6 and 0.7 eV (19 and 66%). In 6 cases the energy at some charge differed by over 0.1 eV, so the other charges and the levels are less sure. On 67 bindings in 14 semiconductors, r²SCAN in VASP differed by 0.024 eV (2%) on average, and at most by 0.18 eV (43%), for Cu in InP. That leaves out five in which VASP ended in another spin state, and those in which it gave no value. In 58 tests of r²SCAN, PBEsol and RPBE on small cells, these settings gave forces within 0.5% of those at 600 eV with the default cores.", "charge": {"at_the_core": 0, "in_the_perfect_crystal": 1}, "binding_energy_eV": {"r²SCAN": 0.92, "HSE06": 0.95, "dielectric-dependent r²SCAN hybrid": 0.95}, "by_charge": {"+2": {"r²SCAN at the core": "1 As + 3 Ga at 2.34–2.44 Å, 0.0 μB, and metastable, as freeing carriers to a band gains 0.14 eV", "r²SCAN in the perfect crystal": "1 As + 3 Ga at 2.40–2.45 Å, 0.0 μB"}, "+1": {"r²SCAN at the core": "1 As + 3 Ga at 2.37–2.42 Å, 1.0 μB, and metastable, as freeing carriers to a band gains 0.33 eV", "r²SCAN in the perfect crystal": "3 Ga + 1 As at 2.40–2.50 Å, 1.0 μB"}, "0": {"r²SCAN at the core": "3 Ga + 1 As at 2.34–2.45 Å, 0.0 μB", "r²SCAN in the perfect crystal": "3 Ga + 1 As at 2.36–2.58 Å, 0.0 μB", "binding_eV": {"r²SCAN": 0.98, "HSE06": 1.05}}, "−1": {"r²SCAN at the core": "3 Ga + 1 As at 2.34–2.42 Å, 1.0 μB", "r²SCAN in the perfect crystal": "3 As at 2.41–2.43 Å, 1.0 μB, and metastable, as freeing carriers to a band gains 0.85 eV"}, "−2": {"r²SCAN at the core": "3 Ga + 1 As at 2.32–2.45 Å, 0.0 μB", "r²SCAN in the perfect crystal": "leaves electrons in a band"}}, "charge_levels": {"about": "Transitions between the charges that count, in eV above the perfect crystal's valence edge, so with no shallow, hydrogen-like ones. HSE06 has only the charges that r²SCAN makes stable, or nearly so, in or near its gap, at the core or in the crystal. The core's are given only within the window in which the clean core stays neutral, as judged by the clean array's bands and by opening a bond to trap two carriers.", "r²SCAN": {"crystal's_gap": 0.96, "in_the_perfect_crystal": {"+2/+1": 0.16, "+1/0": 0.54}, "window": [0.1, 0.65], "at_the_core": {"0/−2": 0.61}, "binding_eV_with_the_Fermi_level_at_the_window's_ends": [0.48, 1.06]}, "HSE06": {"crystal's_gap": 1.36, "in_the_perfect_crystal": {"+2/+1": 0.44, "+1/0": 0.78}, "window": [0.12, 0.93], "at_the_core": {"+2/0": 0.17, "0/−2": 0.88}, "binding_eV_with_the_Fermi_level_at_the_window's_ends": [1.15]}}, "by_place": {"about": "r²SCAN's binding at each unlike place that it relaxed, with the charge 0 there and in the perfect crystal. In the crystal the guest has changed places with a neighbour, so a place where it has kept its site is omitted, unless that is the best. Where the guest has left its site, x and y are its own, and the volume is that site's.", "columns": ["x from the core's middle (Å)", "y", "the clean site's volume (% over the crystal's)", "nearest atoms", "binding (eV)"], "rows": [[3.2, -0.8, 8.4, "3 Ga + 1 As at 2.34–2.45 Å", 0.98], [-3.6, -0.8, 8.0, "3 Ga + 1 As at 2.34–2.46 Å", 0.97], [-0.3, -1.0, 8.4, "2 Ga + 2 As at 2.33–2.65 Å", 0.94], [-0.1, -1.0, 8.0, "2 Ga + 2 As at 2.34–2.62 Å", 0.93], [3.1, -0.8, 8.4, "3 Ga + 1 As at 2.38–2.46 Å", 0.86], [1.7, 2.4, 8.4, "3 Ga + 1 As at 2.39–2.53 Å", 0.81], [-2.0, 2.4, 8.0, "3 Ga + 1 As at 2.42–2.50 Å", 0.8], [1.9, 2.3, 5.7, "3 Ga + 1 As at 2.32–2.86 Å", 0.76], [0.4, 5.8, 5.7, "3 Ga + 1 As at 2.40–2.47 Å", 0.68], [1.0, -4.3, -2.8, "3 Ga + 1 As at 2.36–2.39 Å", 0.09]]}, "structures_in_r²SCAN": {"about": "Of the main states. Atoms are given in Å from the guest, with z along the line, and at the core y normal to {111}. The crystal's nearest neighbours are 2.45 Å apart. A Löwdin charge depends on its basis, and suits only a comparison of the two places.", "clean_core": {"period_ang": 8.02, "in_8.02_ang_of_line": {"rings_of_3_4_5_or_7_atoms": {"5": 3}, "atoms_without_their_four_usual_neighbours": {"As bonded to 1 As and 3 Ga": 2}}, "shortest_and_longest_bonds_ang": {"Ga–As": [2.4, 2.56], "As–As": [2.53, 2.53]}, "least_and_greatest_bond_angle_deg": [91, 124]}, "at_the_core": {"ang_from_the_core's_middle": 3.3, "side": "the extra half-plane's (compressed)", "clean_site's_Voronoi_volume_percent_over_the_crystal's": 8.4, "clean_site's_neighbours": {"As": 4}, "nearest_atoms": "3 Ga + 1 As at 2.34–2.45 Å", "ang_off_its_site": 2.73, "host_atoms_that_moved_over_0.3_bonds": 1, "Lowdin_charge_e": -0.06, "moment_added_to_the_cell_muB": 0.0, "shape": "The guest has left its site and is bonded to Ga, as when it changes places with a neighbour. The clean site is the one that it has left.", "atoms": ["P 0.00 0.00 0.00", "Ga 2.20 0.80 -0.04", "Ga -1.13 0.76 -1.97", "Ga -0.02 -2.39 0.25", "As -1.44 0.59 1.88", "As 2.00 3.24 -0.21", "As -1.52 3.11 1.65", "As 3.34 -0.04 1.99", "As 1.15 -3.30 -1.72", "As 3.38 -0.04 -1.99", "As 0.02 -0.09 -3.93", "As -2.33 -3.17 0.56", "As -0.14 -0.05 3.99", "As -3.35 -0.23 -2.22", "As 1.14 -3.30 2.23", "As -1.52 3.17 -2.36"]}, "in_the_perfect_crystal": {"nearest_atoms": "3 Ga + 1 As at 2.40–2.50 Å", "ang_off_its_site": 2.56, "host_atoms_that_moved_over_0.3_bonds": 1, "Lowdin_charge_e": -0.03, "moment_added_to_the_cell_muB": 1.0, "guest's_Hirshfeld_moment_muB": 0.17, "charge_correction_eV": 0.05, "shape": "The guest has left its site and is bonded to Ga, as when it changes places with a neighbour.", "atoms": ["P 0.00 0.00 0.00", "Ga -1.14 0.71 -1.98", "Ga 2.29 0.71 0.00", "Ga -1.14 0.71 1.98", "As 0.00 -2.50 0.00", "As -1.15 3.17 -2.00", "As -1.15 3.17 2.00", "As 2.31 3.17 0.00", "As -3.46 -0.10 -2.00", "As -3.46 -0.10 2.00", "As 3.46 -0.10 -2.00", "As 0.00 -0.10 -4.00", "As 3.46 -0.10 2.00", "As 0.00 -0.10 4.00", "As -2.38 -3.41 0.00", "As 1.19 -3.41 -2.07", "As 1.20 -3.41 2.07"]}}, "run_times": ["r²SCAN relaxation of the host alone in the dipole's cell, with a search for lower electronic states, in our DFT code (576 atoms): 48 s on one H200.", "a search of a defect's sites and shapes, with the learned potential PET-MAD, 2 runs (576 atoms): 173 to 177 s each on 16 vCPUs (AMD EPYC, Intel Xeon).", "r²SCAN relaxation of the defect in the dipole's cell, with a search for lower electronic states, in our DFT code, 58 runs (576 atoms): 49 to 126 s each on one H100.", "relaxations with a learned potential, and not DFT, 10 runs (576 atoms): 2 to 20 s each on one shared H100.", "r²SCAN relaxation of the host after the guest has left, in the dipole's cell, with a search for lower electronic states, in our DFT code, 6 runs (576 atoms): 48 to 64 s each on one H100.", "HSE06 single point of the defect in the dipole's cell, with a search for lower electronic states, in our DFT code, 4 runs (576 atoms): 95 to 111 s each on one H100.", "HSE06 single point of the host alone in the dipole's cell, with a search for lower electronic states, in our DFT code (576 atoms): 93 s on one H100.", "r²SCAN relaxation of carriers that the clean core traps, in the dipole's cell, with a search for lower electronic states, in our DFT code (576 atoms): 52 s on one H200.", "r²SCAN relaxation of carriers that the clean core traps, in the dipole's cell, with a search for lower electronic states, in our DFT code (576 atoms): 54 s on one H100.", "HSE06 single point of carriers that the clean core traps, in the dipole's cell, with a search for lower electronic states, in our DFT code (576 atoms): 89 s on one H200.", "dielectric-dependent r²SCAN hybrid single point of the defect in the dipole's cell, with a search for lower electronic states, in our DFT code (576 atoms): 128 s on one H100.", "dielectric-dependent r²SCAN hybrid single point of the host alone in the dipole's cell, with a search for lower electronic states, in our DFT code (576 atoms): 113 s on one H200.", "r²SCAN relaxation of the host alone in the perfect supercell, with a search for lower electronic states, in our DFT code (576 atoms): 41 s on one H100.", "r²SCAN relaxation of the defect in the perfect supercell, with a search for lower electronic states, in our DFT code, 18 runs (576 atoms): 46 to 202 s each on one H100.", "HSE06 single point of the defect in the perfect supercell, with a search for lower electronic states, in our DFT code, 3 runs (576 atoms): 94 to 111 s each on one H100.", "HSE06 single point of the host alone in the perfect supercell, with a search for lower electronic states, in our DFT code (576 atoms): 87 s on one H200.", "dielectric-dependent r²SCAN hybrid single point of the defect in the perfect supercell, with a search for lower electronic states, in our DFT code (576 atoms): 132 s on one H100.", "dielectric-dependent r²SCAN hybrid single point of the host alone in the perfect supercell, with a search for lower electronic states, in our DFT code (576 atoms): 114 s on one H200."]}